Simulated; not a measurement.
{"formula": "NbFe4Pt", "space_group": "F-43m", "property": "Bader charges", "method": {"name": "r²SCAN, with Bader's analysis of the density", "program": "our DFT code", "known_error": "In our tests on over 100 crystals, our DFT code's and VASP's mean charges of an element differed by 0.01 e in the median, and by about 0.3 e at most, in perchlorates, where our DFT code's match a calculation with all the electrons."}, "notes": ["A Bader charge is not an oxidation state: in a salt it's usually smaller, and in an alloy it also counts how the atoms share the space.", "Our own script averages the atoms' charges, and gives any maximum of the density on a bond between two like atoms of a non-metal or metalloid to those atoms.", "Electrons between the atoms, as in an electride, count as an atom's unless the density has a maximum there.", "The values leave out spin–orbit coupling.", "The remaining notes are on the crystal's structure and ground state.", "r²SCAN puts the magnetic metals Cr, Fe and Co too low in energy beside many of their compounds, so one that has been made can seem unstable, most of all where that element is among its competing phases.", "r²SCAN can give a metal moments that are too large, or that the real one lacks, and can choose the wrong order."], "values": {"mean_charges_e": {"Nb": 1.25, "Fe": -0.03, "Pt": -1.15}, "mean_basin_volumes_Å3": {"Nb": 13.5, "Fe": 11.4, "Pt": 19.7}}, "structure": {"cell": {"a": 6.804}, "sites": [["Nb", "4a", 0, 0, 0], ["Fe", "16e", 0.6258, 0.6258, 0.6258], ["Pt", "4c", 0.25, 0.25, 0.25]], "relaxed_in": "r²SCAN", "starting_structure": "a calculated one from the Open Quantum Materials Database"}, "ground_state": {"method": "r²SCAN", "program": "our DFT code", "energy_above_hull_meV_per_atom": 48, "magnetic_order": "ferrimagnetic"}, "run_times": {"this_property": ["Our DFT code, r²SCAN single point with Bader charges (6 atoms, 10×10×10 k-mesh, spin-polarised): 45 s on 4 vCPUs (AMD EPYC)."]}}